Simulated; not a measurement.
{"formula": "Sr3Y4S8", "space_group": "C2/m", "property": "electric field gradients and quadrupole couplings", "method": {"name": "r²SCAN+rVV10", "program": "dft", "known_error": "In our tests on 74 crystals, 83 quadrupole couplings of various elements lay typically 10% from the measured ones, and within 25% four times in five, though small ones can be far off."}, "notes": ["The gradients are for atoms at rest. Vzz is the tensor's principal value of largest size. A coupling is the size of eQVzz/h, for the isotope's tabulated quadrupole moment Q (Stone, IAEA, INDC(NDS)-0833, 2021). A site's number counts its element's sites in the structure's order."], "caution": "Some of these results are doubtful; see the notes after them.", "values": {"sites": {"Sr1": {"Vzz_1e21_V_per_m2": -1.11, "asymmetry": 0.07, "isotope": "87Sr", "quadrupole_coupling_size_MHz": 8.17, "highest_NQR_line_MHz": 1.36}, "Sr2": {"Vzz_1e21_V_per_m2": -1.78, "asymmetry": 0.56, "isotope": "87Sr", "quadrupole_coupling_size_MHz": 13.2, "highest_NQR_line_MHz": 2.14}, "Y1": {"Vzz_1e21_V_per_m2": -2.29, "asymmetry": 0.21}, "Y2": {"Vzz_1e21_V_per_m2": -2.67, "asymmetry": 0.9}, "Y3": {"Vzz_1e21_V_per_m2": -1.1, "asymmetry": 0.63}, "S1": {"Vzz_1e21_V_per_m2": -3.45, "asymmetry": 0.96, "Vzz_axis": "along a (towards a neighbouring Sr)", "isotope": "33S", "quadrupole_coupling_size_MHz": 5.8, "highest_NQR_line_MHz": 3.32}, "S2": {"Vzz_1e21_V_per_m2": 3.69, "asymmetry": 0.48, "Vzz_axis": "along a (towards a neighbouring Y)", "isotope": "33S", "quadrupole_coupling_size_MHz": 6.2, "highest_NQR_line_MHz": 3.22}, "S3": {"Vzz_1e21_V_per_m2": 2.5, "asymmetry": 0.57, "Vzz_axis": "along b (towards a neighbouring Y)", "isotope": "33S", "quadrupole_coupling_size_MHz": 4.2, "highest_NQR_line_MHz": 2.21}, "S4": {"Vzz_1e21_V_per_m2": 1.74, "asymmetry": 0.69, "Vzz_axis": "along its bonds to Sr and Y", "isotope": "33S", "quadrupole_coupling_size_MHz": 2.92, "highest_NQR_line_MHz": 1.57}}}, "structure": {"cell": {"a": 11.39, "b": 11.424, "c": 7.996, "beta": 134.26}, "sites": [["Sr", "2a", 0, 0, 0], ["Sr", "4e", 0.25, 0.25, 0], ["Y", "2b", 0, 0.5, 0], ["Y", "2d", 0, 0.5, 0.5], ["Y", "4f", 0.25, 0.25, 0.5], ["S", "4g", 0, 0.2569, 0], ["S", "4h", 0, 0.2582, 0.5], ["S", "4i", 0.2625, 0, 0.5143], ["S", "4i", 0.2716, 0, 0.0242]], "relaxed_in": "r²SCAN+rVV10", "starting_structure": "a calculated one from the Alexandria database"}, "ground_state": {"method": "r²SCAN+rVV10", "program": "dft", "energy_above_hull_meV_per_atom": 72, "magnetic_order": "none"}, "notes_on_the_results": {"notes": ["By Löwdin's projections, S1's p orbital along the axis of Vzz holds 1.62 electrons, and the two across it 1.57 each on average; S2's p orbital along the axis of Vzz holds 1.56 electrons, and the two across it 1.62 each on average; S3's p orbital along the axis of Vzz holds 1.57 electrons, and the two across it 1.61 each on average. These counts move charge from anions to cations, so they compare only between sites with like neighbours, and to about 0.03 electron. In our tests an imbalance of under 0.2 electron followed the gradient poorly.", "At Sr1, Sr2, Y1, Y2 and Y3, a coarser mesh of k-points may change the gradient by up to a quarter, or by 0.04 × 10²¹ V/m² where it is small.", "Where the asymmetry is near 1, Vzz's sign and axis say little."]}, "run_times": {"this_property": ["r²SCAN+rVV10 single point with electric field gradients, 2 runs (15 atoms): 16 s (252 k-points) and 29 s (8×8×8 k-mesh) on 16 vCPUs (AMD EPYC).", "r²SCAN+rVV10 single point (15 atoms, 252 k-points): 26 s on 16 vCPUs (AMD EPYC).", "Together these used 19 vCPU-minutes."]}}